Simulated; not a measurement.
{"formula": "GaAlAs2", "space_group": "I-42d", "property": "band gap's change with temperature", "method": {"name": "the non-adiabatic theory of Allen, Heine and Cardona, with r²SCAN's electrons and harmonic phonons from displaced atoms in a supercell, and a learned potential's thermal expansion", "program": "VASP 6.6.1, with our DFT code for the Born charges, the electronic permittivity and the expansion's effect on the gap; UPET 0.3.1 for the learned potentials; phonopy 4.13.0 to test the phonons; and our own scripts for the force constants, the longest polar waves, Fröhlich's estimate and the expansion", "known_error": "In our tests on tetrahedral group IV, III–V and II–VI semiconductors, 12 slopes near 300 K were typically 12% off measurement, mostly too gentle, and 15 zero-point shifts 40% off (most against the values in Miglio et al., arXiv:2011.12765), mostly too large in size, but other crystals may err far more: in LiH the method missed nearly all of the gap's measured fall from 0 to 300 K."}, "notes": ["Each shift, and each change of the cell, is from the static crystal, whose atoms are at rest. A band edge's shift is positive upward in energy. The edges' wave vectors are the ground state's, and a real or warm crystal may order its valleys otherwise. Excitons, spin–orbit coupling and the phonons' anharmonicity are left out.", "The thermal expansion is by the quasi-harmonic approximation to first order, in the learned potential PET-OMAD, on a structure that the potential relaxed and DFT didn't. Its strains are put on the cell that is given, and DFT gives their effect on the gap.", "Such potentials' expansions are typically 10 to 20% off measurement, and sometimes far more, and they often err on which axis expands more.", "The phonons were calculated in one supercell, of 64 atoms and with one wave vector for its electrons, and interpolated to a mesh of 18×18×18, with a correction for longer polar waves.", "The interpolation has the atoms' dipoles but not their quadrupoles, which overstates the piezoelectric coupling to sound, and can steepen the gap's fall by a few hundredths of a meV/K.", "Fröhlich's binding, αħω, is what the field of the polar phonons alone would give a carrier at its band edge, and is only for comparison. Its mass is the square of the mean of √m over directions and over the edge's bands, a polar phonon's energy from the edge.", "The gap at 300 K is the ground state's gap plus the shift, so it has that gap's error.", "The remaining notes are on the crystal's structure and ground state.", "The gap in r²SCAN is typically 20 to 30% too narrow, by our tests."], "values": {"slope_at_300_K_meV_per_K": -0.52, "zero_point_shift_meV": -93, "shift_at_300_K_meV": -193, "change_from_0_to_300_K_meV": -100, "band_gap_at_300_K_in_r²SCAN_eV": 1.6, "by_vibrations_at_a_fixed_lattice": {"slope_at_300_K_meV_per_K": -0.39, "zero_point_shift_meV": -65, "shift_at_300_K_meV": -146}, "by_thermal_expansion": {"slope_at_300_K_meV_per_K": -0.13, "zero_point_shift_meV": -28, "shift_at_300_K_meV": -46}, "valence_edge_at_a_fixed_lattice": {"at": "Γ", "slope_at_300_K_meV_per_K": 0.17, "zero_point_shift_meV": 30, "shift_at_300_K_meV": 65}, "conduction_edge_at_a_fixed_lattice": {"at": "Γ", "slope_at_300_K_meV_per_K": -0.22, "zero_point_shift_meV": -35, "shift_at_300_K_meV": -81}, "frohlich_coupling": {"hole": 0.23, "electron": 0.16}, "frohlich_binding_meV": {"hole": 9, "electron": 7}, "frohlich_mass_m_e": {"hole": 0.49, "electron": 0.24}, "mean_electronic_permittivity": 9.7, "mean_static_permittivity": 11.7, "mean_polar_phonon_meV": 40, "mean_phonon_meV": 26, "rms_displacement_along_one_axis_pm": {"Al": {"0 K": 5.1, "300 K": 8.9}, "Ga": {"0 K": 4.3, "300 K": 9.1}, "As": {"0 K": 4.0, "300 K": 8.3}}, "volume_change_in_a_learned_potential_percent": {"0 K": 0.43, "300 K": 0.64}, "axes_change_at_300_K_in_a_learned_potential_percent": {"a": 0.23, "c": 0.18}}, "structure": {"cell": {"a": 5.672, "c": 11.349}, "sites": [["Ga", "4a", 0, 0, 0], ["Al", "4b", 0, 0, 0.5], ["As", "8d", 0.2501, 0.25, 0.125]], "relaxed_in": "r²SCAN", "starting_structure": "a calculated one from the Alexandria database"}, "ground_state": {"method": "r²SCAN", "program": "our DFT code", "energy_above_hull_meV_per_atom": 4, "band_gap_eV": 1.79, "magnetic_order": "none"}, "notes_on_the_results": {"notes": ["A second learned potential, PET-MAD, gives its own expansion, likewise of a structure that it relaxed, which moves the gap by −23 meV at 0 K and −41 meV at 300 K, with a slope of −0.117 meV/K.", "Halving that mesh moves the shifts at 0 and 300 K by 3 and 1 meV, and the slope by 0.02 meV/K.", "In VASP's runs for the vibrations, the gap between the wave vectors of the ground state's edges is 1.79 eV before any shift."]}, "run_times": {"this_property": ["Our DFT code, r²SCAN single point, 8 runs (8 atoms): from 7 s (75 k-points) to 12 s (200 k-points) on 4 vCPUs (AMD EPYC), summing to 85 s.", "Our DFT code, r²SCAN DFPT permittivity and Born charges with their ground state (8 atoms, 75 k-points, 7×7×7 k-mesh for the density and further k-points of its own for the field's response): 2.0 min on 4 vCPUs (AMD EPYC).", "The learned potential PET-OMAD, relaxation, and quasi-harmonic phonons in supercells (8-atom unit cell): 84 s on 4 vCPUs (Intel Xeon).", "Our DFT code, r²SCAN single point with band energies, 9 runs (8 atoms, 75 k-points): from 8 s (bands at 5 k-points) to 14 s (bands at 37 k-points) on 4 vCPUs (AMD EPYC), summing to 1.8 min.", "The learned potential PET-MAD, relaxation, and quasi-harmonic phonons in supercells (8-atom unit cell): 2.1 min on 4 vCPUs (AMD EPYC)."]}}